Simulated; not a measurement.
{"formula": "RbRuCl6", "space_group": "Cccm", "property": "refractive index and optical absorption", "method": {"name": "r²SCAN+rVV10 by independent particles, moved to HSE06's gap, without excitons, local fields, phonons or spin–orbit coupling", "program": "dft", "known_error": "We have no test on magnets, and in our tests on 54 other crystals with direct gaps over 1.2 eV, it missed the refractive index measured below the gap by 3% on average."}, "notes": ["In a magnet one shift for all transitions is crude, and those within an ion's own shell, which colour many such crystals, are missing.", "The onsets share the error of HSE06's gap. In our one test on a magnet of a 4d or 5d metal HSE06's gap was about 2 eV wider than the measured one, and in 44 magnetic insulators of 3d metals it missed by 0.7 eV on average.", "The remaining notes are on the crystal's structure and ground state.", "Without a U, the gap in r²SCAN+rVV10 of a compound with moments on an open d shell can be several times too narrow.", "r²SCAN+rVV10 can choose the wrong magnetic order, or give one to a crystal that really has none."], "caution": "The crystal's structure or ground state is in some doubt; see the notes after the results.", "structure": {"cell": {"a": 8.18, "b": 10.545, "c": 10.455}, "sites": [["Rb", "4a", 0, 0, 0.25], ["Ru", "4e", 0.25, 0.25, 0], ["Cl", "8k", 0.25, 0.25, 0.221], ["Cl", "8l", 0.0294, 0.7781, 0], ["Cl", "8l", 0.2139, 0.4665, 0]], "relaxed_in": "r²SCAN+rVV10", "starting_structure": "a calculated one from the Alexandria database"}, "values": {"refractive_index_at_long_wavelengths": 2.24, "electronic_permittivity": 5.03, "refractive_index_at_589_nm": 3.36, "refractive_index_at_589_nm_by_polarisation": {"along a": 3.46, "along b": 3.38, "along c": 3.22}, "birefringence_at_long_wavelengths": 0.047, "birefringence_at_589_nm": 0.241, "abbe_number": null, "onset_of_direct_absorption_at_1_per_μm_eV": 2.0, "onset_above_band_gap_eV": 0.19, "onset_of_direct_absorption_at_10_per_μm_eV": 2.17, "direct_absorption_at_589_nm_per_μm": 3.5, "efficiency_of_an_ideal_solar_cell_0.5_μm_thick_by_direct_absorption_percent": 20.6}, "ground_state": {"method": "r²SCAN+rVV10", "program": "dft", "energy_above_hull_meV_per_atom": 25, "magnetic_order": "antiferromagnetic"}, "notes_on_the_results": {"notes": ["Every transition is moved up by 0.84 eV, which makes the least direct gap 1.82 eV, as in HSE06. That is also its band gap, to within 0.02 eV.", "The transition across r²SCAN+rVV10's least direct gap is forbidden or nearly so: its Kane energy 2|p|²/m is under 0.01 eV. The first transition at that point whose mean Kane energy is 1 eV or more lies 2.63 eV higher.", "The polarisations' onsets lie close together: their spread, from where one reaches 1 per μm to where all do, is 0.07 eV.", "Up to 9 eV, the mean ε₂, smoothed by 0.1 eV, has peaks of 9.4 at 2.3 eV, 5.0 at 4.7 eV, 3.6 at 6.1 eV and 4.2 at 6.7 eV.", "Light of 589 nm lies above the direct gap, so the index there is the real part of a complex one, which we haven't tested and which can change fast with the wavelength. The mean index doesn't rise from 656 nm to 486, where it is 2.79 and 1.74, so it has no Abbe number.", "Sunlight (AM1.5G) offers 19.3 mA/cm² above the band gap of 1.81 eV, of which a film 500 nm thick on a mirror, with no reflection at its front, absorbs 14.8. With only the radiative loss of a perfect absorber with that gap, a film's efficiency would be 20.6%.", "The remaining notes are on the crystal's structure and ground state.", "The crystal's relaxation began in space group C2/c with 16 atoms in the primitive cell, and ended within 0.03 Å of the higher symmetry of space group Cccm.", "The crystal lies 25 meV per atom above another structure of this formula, one from our own calculations in space group C2/c.", "The ground state leaves out spin–orbit coupling, which is strong on Ru, and can change or remove the moments, and with them the order and any gap."]}, "run_times": {"this_property": ["HSE06 single point with band energies (32 atoms, 12 k-points, bands at 6 k-points, spin-polarised): 88 s on 32 vCPUs (Intel Xeon).", "r²SCAN+rVV10 single point with independent-particle optics (32 atoms, 48 k-points, 24-point k-mesh for the optics, 313 bands, k·p interpolation between the k-points, spin-polarised): 3.8 min on 16 vCPUs (Intel Xeon).", "r²SCAN+rVV10 single point with independent-particle optics (32 atoms, 48 k-points, 1 k-point for the optics, 69 empty bands, spin-polarised): 78 s on 16 vCPUs (Intel Xeon).", "Together these used 2.1 vCPU-hours."]}}